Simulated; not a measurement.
{"film": "amorphous Ga₂O₃", "defect": "an oxygen vacancy", "method": "Plane-wave PAW DFT in VASP 6.6.1, with the potentials In_d, Ga_d_GW, Zn, O and H, at 450 eV, in a periodic amorphous cell of about 72 metal atoms, made self-consistent at the one k-point (¼, ¼, ¼). Each run begins with a rough one in PBEsol, which in a charged cell gives a BRMIX warning, as it starts from neutral atoms. Every run is a single point at a structure that r²SCAN relaxed in our DFT code, in a cell that a learned potential had quenched. A defect's structure is a minimum from a search about one site. It needn't be the lowest there, nor its charge the stable one. The cell has one defect for about 100 O, and a uniform background cancels any charge. Its O are matched to the perfect film's by the least movement, which also names any vacant site, and a distance from the defect is from the nearest of that site and its H. r²SCAN and LAK are meta-GGAs, and HSE06 is a screened hybrid. A hyperfine coupling, as ESR or ENDOR sees it, is between the cell's one unpaired electron and a nucleus, with the atoms at rest, scalar relativity and no spin–orbit coupling. It has an isotropic (Fermi contact) part and a dipolar one, and its principal values include both. The core's polarisation is included for O, and left out for the metals. The nuclear g-factors are 5.586 for ¹H, −0.758 for ¹⁷O, 1.231 for ¹¹⁵In, 1.344 for ⁶⁹Ga and 0.350 for ⁶⁷Zn, from PySCF's table. An atom's spin is that within its own sphere, so the atoms' spins add up to less than one, and H's small sphere holds only about 37% of a neutral H atom's. The spread is the share of the atoms over which the spin lies, by the participation ratio of their spins' sizes. The pattern's standard deviation is that in field of all the ESR lines together, resolved splittings included, from the couplings of all the cell's In, Ga and H, taken as those isotopes, over all directions, at a g of 2 and in a much greater field. It isn't one line's width, and where one nucleus gives most of it, ESR may see separate lines. In, Ga and Zn count as bonded to O within 2.65, 2.35 and 2.5 Å, and to H within 2.45, 2.2 and 2.25, and H to O within 1.3.", "film's_making": "The film is modelled by 8 cubic, periodic and stoichiometric cells of 180 atoms, with no surface and no hydrogen of their own. A learned potential cooled each from a melt, at 10 K/ps from 1,900 to 700 K, at no pressure. r²SCAN relaxed the cells to zero pressure, though a cube keeps a shear stress of about 1 GPa, and aged them: it put a vacancy (neutral, and +2) or a proton at each O, or a hydride beside each metal atom, relaxed, undid that and relaxed again, and kept any form that was over 0.04 eV lower with no O–O or metal–metal bond. A wider search can still find lower ones. A sputtered or ALD film isn't made so, and its structure may differ.", "known_errors": "Such a form is almost never the stable one, and many sites have none. Of about 2,100, 99% lay over the mean of the two neighbouring charges in HSE06, and a neutral H atom by 1.7 to 3.2 eV. In eight small radicals in r²SCAN, each element's largest principal values were on average within 3% of those of PySCF with all electrons. In another, whose spin lies in a p orbital of O, r²SCAN's isotropic part there was 50% too large, and HSE06's 4%. At a Zn with spin in its d shell, the core's term that is left out can exceed the isotropic coupling. In six defects' cells in r²SCAN, four k-points moved the largest isotropic coupling by at most 3%, though in three the gap closed, so a larger cell, which wasn't tried, might not hold the electron so. LAK's and HSE06's values are at r²SCAN's structure, and would differ at their own. No second code has repeated a film.", "lab_check": "Against the largest principal values at ten nuclei, of interstitial Zn in ZnSe, H in CaF₂, muonium in MgO and the radicals ZnH, GaO and InO, HSE06's median miss was 5%, with eight within 30%, which passes our bars of 15% and three quarters. r²SCAN's was 5%, and LAK's 6%. But the only Ga and In among them, in GaO and InO, were 46 and 68% too small in HSE06, 30 and 44% in r²SCAN, and 10 and 12% in LAK. We found no measured coupling of a vacancy, or in a film.", "series": "Hyperfine couplings: oxygen vacancies in amorphous Ga₂O₃", "cell": {"name": "cell 8, site 129", "atoms_with_no_defect": "Ga72 O108", "side_Å": 12.96, "film's_density_g/cm³": 5.26}, "charge": "+1", "metals_about_the_vacant_site_in_the_perfect_film": "Ga3", "atoms_within_4_Å_of_the_defect_or_described_below,_by_their_numbers_in_this_cell,_xyz_in_Å": "the vacant site: 0.00 0.00 0.00; Ga 38: 1.17 1.31 -0.78; Ga 16: 0.07 -1.54 -1.33; O 79: 0.79 -1.97 0.35; Ga 32: 0.03 -1.17 1.85; O 104: -0.59 0.55 2.29; O 99: -1.74 -1.15 -1.71; O 151: -1.40 2.41 0.32; O 140: 1.41 -0.78 -2.31; Ga 69: -2.17 1.36 1.69; O 73: 0.52 1.75 -2.50; O 128: 2.90 0.76 -0.82; O 160: -3.07 0.25 0.59; O 112: 1.39 2.90 0.27; Ga 43: -3.01 0.11 -1.28; O 134: 1.41 -0.93 2.98; O 126: -1.26 -2.41 2.19; Ga 0: -0.12 3.42 1.15; Ga 3: 0.89 1.17 3.36; O 101: -0.31 -3.22 -2.06; Ga 50: 2.36 -3.07 0.38; Ga 51: 3.32 -0.77 -1.96; Ga 28: 4.63 1.47 -0.50", "electrons": "one more than O²⁻, OH⁻, H⁻ and H₂ need", "spin's_spread": {"r²SCAN": 0.028, "LAK": 0.028, "HSE06": 0.025}, "atom_with_the_most_spin_in_its_sphere": {"r²SCAN": "Ga 38", "LAK": "Ga 38", "HSE06": "Ga 38"}, "nuclei,_which_are_any_H_and_the_atoms_with_the_most_spin_or_contact_density": [{"nucleus": "⁶⁹Ga of atom 38", "neighbours": "O at 1.82, 1.89 and 1.92 Å; nearest metal Ga at 3.10 Å", "from_the_defect_Å": 1.92, "in_the_perfect_film": "O at 1.82, 1.85, 1.87 and 1.89 Å; nearest metal Ga at 3.05 Å", "moved_from_there_Å": 0.09, "spin_in_s,_p_and_d": {"r²SCAN": "0.137 0.112 0.006", "LAK": "0.139 0.111 0.005", "HSE06": "0.141 0.114 0.008"}, "isotropic_coupling_MHz": {"r²SCAN": 2682, "LAK": 2749, "HSE06": 2735}, "principal_values_MHz": {"r²SCAN": [2611, 2612, 2823], "LAK": [2674, 2675, 2899], "HSE06": [2661, 2662, 2881]}}, {"nucleus": "¹⁷O of atom 73", "neighbours_(and_how_many_O_each_metal_has)": "Ga at 1.85 Å (4 O), Ga at 1.89 Å (3 O), Ga at 2.02 Å (5 O)", "from_the_defect_Å": 3.1, "in_the_perfect_film": "Ga at 1.85 Å (4 O), Ga at 1.87 Å (4 O), Ga at 2.04 Å (5 O)", "moved_from_there_Å": 0.11, "spin_in_s,_p_and_d": {"r²SCAN": "0.006 0.045 0.000", "LAK": "0.006 0.048 0.000", "HSE06": "0.007 0.044 0.000"}, "isotropic_coupling_MHz": {"r²SCAN": -58.8, "LAK": -59.2, "HSE06": -58.8}, "principal_values_MHz": {"r²SCAN": [-49.4, -49.6, -77.4], "LAK": [-49.7, -50.0, -77.8], "HSE06": [-49.5, -49.7, -77.2]}}, {"nucleus": "¹⁷O of atom 140", "neighbours_(and_how_many_O_each_metal_has)": "Ga at 1.82 Å (4 O), Ga at 1.92 Å (5 O), Ga at 1.93 Å (6 O)", "from_the_defect_Å": 2.81, "in_the_perfect_film": "Ga at 1.87 Å (5 O), Ga at 1.90 Å (5 O), Ga at 1.91 Å (6 O)", "moved_from_there_Å": 0.09, "spin_in_s,_p_and_d": {"r²SCAN": "0.005 0.042 0.000", "LAK": "0.005 0.042 0.000", "HSE06": "0.005 0.039 0.000"}, "isotropic_coupling_MHz": {"r²SCAN": -43.5, "LAK": -43.7, "HSE06": -42.4}, "principal_values_MHz": {"r²SCAN": [-34.3, -34.9, -61.4], "LAK": [-35.0, -35.4, -60.9], "HSE06": [-33.5, -34.1, -59.6]}}, {"nucleus": "⁶⁹Ga of atom 16", "neighbours": "O at 1.82, 1.87, 1.87 and 1.89 Å; nearest metal Ga at 2.82 Å", "from_the_defect_Å": 2.04, "in_the_perfect_film": "O at 1.87, 1.93, 1.93, 1.95 and 1.97 Å; nearest metal Ga at 2.86 Å", "moved_from_there_Å": 0.15, "spin_in_s,_p_and_d": {"r²SCAN": "0.008 0.007 0.006", "LAK": "0.006 0.004 0.006", "HSE06": "0.007 0.007 0.006"}, "isotropic_coupling_MHz": {"r²SCAN": 157, "LAK": 123, "HSE06": 132}, "principal_values_MHz": {"r²SCAN": [148, 149, 174], "LAK": [114, 115, 141], "HSE06": [123, 124, 150]}}, {"nucleus": "⁶⁹Ga of atom 50", "neighbours": "O at 1.82, 1.82, 1.89 and 1.92 Å; nearest metal Ga at 2.87 Å", "from_the_defect_Å": 3.89, "in_the_perfect_film": "O at 1.82, 1.83, 1.84 and 1.90 Å; nearest metal Ga at 2.88 Å", "moved_from_there_Å": 0.14, "spin_in_s,_p_and_d": {"r²SCAN": "0.004 0.003 0.001", "LAK": "0.003 0.003 0.001", "HSE06": "0.003 0.003 0.001"}, "isotropic_coupling_MHz": {"r²SCAN": 77.5, "LAK": 65.5, "HSE06": 61.8}, "principal_values_MHz": {"r²SCAN": [75.0, 75.5, 81.9], "LAK": [63.0, 63.4, 70.2], "HSE06": [59.6, 60.0, 66.0]}}, {"nucleus": "⁶⁹Ga of atom 28", "neighbours": "O at 1.90, 1.94, 1.95, 1.97, 1.99 and 2.21 Å; nearest metal Ga at 2.94 Å", "from_the_defect_Å": 4.88, "in_the_perfect_film": "O at 1.90, 1.94, 1.94, 1.99, 2.00 and 2.18 Å; nearest metal Ga at 2.96 Å", "moved_from_there_Å": 0.07, "spin_in_s,_p_and_d": {"r²SCAN": "0.003 0.002 0.001", "LAK": "0.003 0.002 0.001", "HSE06": "0.003 0.002 0.001"}, "isotropic_coupling_MHz": {"r²SCAN": 55.6, "LAK": 49.8, "HSE06": 50.0}, "principal_values_MHz": {"r²SCAN": [53.7, 54.0, 59.1], "LAK": [47.8, 48.2, 53.5], "HSE06": [48.1, 48.4, 53.6]}}], "ESR_pattern's_standard_deviation_mT": {"whole": {"r²SCAN": 107.5, "LAK": 110.1, "HSE06": 109.5}, "without_the_nucleus_that_adds_most": {"r²SCAN": 8.0, "LAK": 6.4, "HSE06": 6.7}}, "run_times": ["r²SCAN single point with spin, and hyperfine couplings, in VASP (179 atoms): 2,079 s on 16 vCPUs (Intel Xeon).", "LAK single point with spin, and hyperfine couplings, in VASP (179 atoms): 1,932 s on 16 vCPUs (AMD EPYC).", "HSE06 single point with spin, and hyperfine couplings, in VASP (179 atoms): 2,802 s on 32 vCPUs (Intel Xeon)."]}